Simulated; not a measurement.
{"formula": "SrCoP2O7", "space_group": "P2_1/c", "property": "magnetic ordering temperature, exchange couplings and magnons", "method": {"name": "r²SCAN+U (U = 2.3 eV on Co) fit to collinear orders' energies, with a classical Monte Carlo", "program": "The DFT code and UppASD 6.0.2", "known_error": "On oxides and fluorides with a U it was mostly too low, and came within a quarter of the measured ordering temperature for 7 of 9 in our first test but only 1 of 11 in a second, where it gave 0.1 to 2 times the measured one, and it was far too high for a ferromagnetic iodide."}, "notes": ["These values belong to the calculated collinear order, which may well not be the real one, and another order would have others.", "The couplings are from the energies of collinear orders, with the relaxed crystal held. 14 runs were made, in cells of up to 88 atoms. The k-meshes have 12 to 24 points.", "The magnons are from linear spin-wave theory without anisotropy.", "The Curie–Weiss temperature is much rougher than an ordering temperature, and can have the wrong sign where couplings compete.", "A coupling's neighbours are the number of such pairs that an atom of its first site has, on average.", "With the same couplings, quantum spins S would have mean-field and Curie–Weiss temperatures (S + 1)/S times as large as these classical ones.", "With a U the couplings and magnons may still be too strong. Classical spins order too low, which can hide that in the temperature.", "The remaining notes are on the crystal's structure and ground state.", "In our tests on oxides, the gap in r²SCAN with a U missed measured ones by 0.5 eV on average, and was about as often too wide as too narrow.", "r²SCAN+U can choose the wrong magnetic order, or give one to a crystal that really has none."], "caution": "The crystal's structure or ground state is in some doubt; see the notes after the results.", "values": {"neel_temperature_K": 2.1, "mean_field_temperature_K": 3.4, "curie_weiss_temperature_K": -3.0, "model_keeps_the_order": true, "magnon_bandwidth_meV": 0.62, "fastest_magnon_speed_km_per_s": 0.3, "slowest_magnon_speed_km_per_s": 0.16, "mean_spins_with_what_they_induce_μB": {"Co": 3.0}, "chief_couplings": [{"pair": "Co–Co", "distance_Å": 4.1, "neighbours": 1, "spins": "opposed", "J_meV": -0.13}, {"pair": "Co–Co", "distance_Å": 4.99, "neighbours": 1, "spins": "opposed", "J_meV": -0.1}, {"pair": "Co–Co", "distance_Å": 5.34, "neighbours": 2, "spins": "parallel", "J_meV": 0.02}, {"pair": "Co–Co", "distance_Å": 5.59, "neighbours": 2, "spins": "opposed", "J_meV": -0.3}, {"pair": "Co–Co", "distance_Å": 7.09, "neighbours": 4, "spins": "parallel", "J_meV": 0.0}]}, "structure": {"cell": {"a": 5.337, "b": 8.243, "c": 13.774, "beta": 112.68}, "sites": [["Sr", "4e", 0.0082, 0.1609, 0.2219], ["Co", "4e", 0.2829, 0.6493, 0.6048], ["P", "4e", 0.3344, 0.1996, 0.0193], ["P", "4e", 0.4176, 0.0352, 0.6655], ["O", "4e", 0.1139, 0.1846, 0.9095], ["O", "4e", 0.1935, 0.0601, 0.7053], ["O", "4e", 0.2688, 0.0986, 0.1], ["O", "4e", 0.3198, 0.1135, 0.55], ["O", "4e", 0.3179, 0.6191, 0.7655], ["O", "4e", 0.3775, 0.6668, 0.4733], ["O", "4e", 0.4784, 0.6413, 0.1525]], "relaxed_in": "r²SCAN+U (U = 2.3 eV on Co)", "starting_structure": "a measured one from the Crystallography Open Database"}, "ground_state": {"method": "r²SCAN+U", "program": "dft", "energy_above_hull_meV_per_atom": 0, "magnetic_order": "antiferromagnetic", "kind_of_order_is_decided_in_this_method": false}, "notes_on_the_results": {"notes": ["They are fitted to E = −Σ J e·e over pairs of unit vectors, so a positive J favours parallel spins. There are 7 couplings, out to 7.1 Å, which take in those of longer bonds. Of the couplings, 1 is too small to tell from none, and taken as none. The fit misses the energies by 0.00 meV per spin, where those energies span 0.83 meV per spin.", "All of one atom's couplings add up to: Co +0.88 meV. In such a sum each counts as positive where it favours this order. In the model, parallel spins lie 0.83 meV per spin above this order, with the structure held.", "In the model this order is stable against every small turn, so no spiral, canting or other order lies lower.", "The remaining notes are on the crystal's structure and ground state.", "The magnetic order is undecided, since the lowest states are too close to rank with confidence."]}, "run_times": {"this_property": ["r²SCAN+U single point, 14 runs (spin-polarised): from 21 s (44 atoms, 24 k-points) to 53 s (88 atoms, 12 k-points) on 16 vCPUs (AMD EPYC), summing to 8.2 min.", "UppASD, classical Heisenberg Monte Carlo temperature scan with the model's ground state and spin waves (4 spins and 20 couplings per cell, supercells of some thousands of spins): 33 s on 16 vCPUs (AMD EPYC).", "Together these used 2.3 vCPU-hours."]}}